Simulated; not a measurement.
{"formula": "Ba2Bi2CuZnF14", "space_group": "C2/c", "property": "refractive index and optical absorption", "method": {"name": "r²SCAN by independent particles, moved to HSE06's gap, without excitons, local fields, phonons or spin–orbit coupling", "program": "dft", "known_error": "We have no test on magnets, and in our tests on 54 other crystals with direct gaps over 1.2 eV, it missed the refractive index measured below the gap by 3% on average."}, "notes": ["The onsets share the error of HSE06's gap. In our tests on 44 magnetic insulators of 3d metals, HSE06 missed the measured gap, mostly an edge of absorption, by 0.7 eV on average, and was usually too wide.", "Coordinates of k are in the reciprocal axes of the conventional cell.", "The remaining notes are on the crystal's structure and ground state.", "r²SCAN can choose the wrong magnetic order, or give one to a crystal that really has none."], "caution": "Some of these results are doubtful; see the notes after them.", "values": {"refractive_index_at_long_wavelengths": 1.57, "electronic_permittivity": 2.46, "refractive_index_at_589_nm": 1.58, "birefringence_at_long_wavelengths": 0.007, "birefringence_at_589_nm": 0.007, "abbe_number": 76, "onset_of_direct_absorption_at_1_per_μm_eV": 7.17, "onset_above_band_gap_eV": 2.35, "onset_of_direct_absorption_at_10_per_μm_eV": 8.37, "direct_absorption_at_589_nm_per_μm": 0, "efficiency_of_an_ideal_solar_cell_0.5_μm_thick_by_direct_absorption_percent": 0.0}, "structure": {"cell": {"a": 14.426, "b": 5.127, "c": 16.508, "beta": 88.77}, "sites": [["Ba", "8f", 0.1817, 0.4144, 0.1319], ["Bi", "8f", 0.1077, 0.4535, 0.3797], ["Cu", "4a", 0, 0, 0], ["Zn", "4e", 0, 0.942, 0.25], ["F", "8f", 0.0185, 0.3353, 0.672], ["F", "8f", 0.0304, 0.1427, 0.1024], ["F", "8f", 0.0731, 0.3112, 0.5166], ["F", "8f", 0.1032, 0.173, 0.263], ["F", "8f", 0.1414, 0.1776, 0.941], ["F", "8f", 0.1777, 0.3324, 0.7799], ["F", "8f", 0.2431, 0.1111, 0.5984]], "relaxed_in": "r²SCAN", "starting_structure": "a calculated one from the Materials Project"}, "ground_state": {"method": "r²SCAN", "program": "dft", "energy_above_hull_meV_per_atom": 52, "magnetic_order": "ferromagnetic", "kind_of_order_is_decided_in_this_method": false}, "notes_on_the_results": {"notes": ["Every transition is moved up by 2.95 eV, which makes the least direct gap 4.87 eV, as in HSE06. The band gap in HSE06 is 4.82 eV, and without phonons nothing is absorbed between the two.", "The transition across r²SCAN's least direct gap, at the zone-boundary point k = (1, 0, 0), is forbidden or nearly so: its Kane energy 2|p|²/m is under 0.01 eV. No transition at that point up to 3.0 eV higher has a mean Kane energy of 1 eV.", "Direct absorption that is under 1 per μm, but can still matter in a thick piece, begins at the least direct gap of 4.87 eV.", "Some polarisation reaches 1 per μm at 5.72 eV, but from 5.89 to 7.01 eV none does, and only at 7.18 eV do they all. The first polarisation lies at 9° from c and the last at 29° from a, 71° apart. In between, the strongest absorption falls back to 0.00 per μm, at 6.19 eV.", "Up to 12 eV, the mean ε₂, smoothed by 0.1 eV, has peaks of 1.7 at 8.8 eV and 3.4 at 10.2 eV.", "The shift exceeds the gap that it corrects, so the strength of the absorption near the edge is uncertain. Where that absorption is strong, the index is uncertain too, even at long wavelengths. In a magnet one shift for all transitions is crude, and those within an ion's own shell, which colour many such crystals, are missing. If p, d or f levels of Bi form a band edge, spin–orbit coupling mixes them, which can brighten a weak or forbidden transition, though not one that parity forbids, and can shrink the spread between polarisations.", "A weaker band lies below the main absorption, and the onset at 1 per μm may be either's.", "The remaining notes are on the crystal's structure and ground state.", "The magnetic order is undecided, since the lowest states are too close to rank with confidence.", "Without a U, the gap in r²SCAN of a compound with moments on an open d shell can be several times too narrow."]}, "run_times": {"this_property": ["HSE06 single point with band energies (40 atoms, 15 k-points, bands at 5 k-points, spin-polarised): 80 s on 32 vCPUs (AMD EPYC).", "r²SCAN single point with independent-particle optics (40 atoms, 80 k-points, 40-point k-mesh for the optics, 327 bands, k·p interpolation between the k-points, spin-polarised): 2.4 min on 16 vCPUs (AMD EPYC).", "r²SCAN single point with independent-particle optics (40 atoms, 80 k-points, 1 k-point for the optics, 78 empty bands, spin-polarised): 2.2 min on 16 vCPUs (AMD EPYC).", "Together these used 1.9 vCPU-hours."]}}